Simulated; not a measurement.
{"formula": "Ni3Zn2Al8", "space_group": "Cmmm", "property": "orbital make-up of the electronic states", "method": {"name": "r²SCAN, with Löwdin's projections of the states", "program": "our DFT code", "known_error": "In our tests on 61 crystals, our DFT code and VASP agreed within 0.05 eV on a centre and 1 point on a share nine times in ten, but another choice of orbitals often changes a share by 10 to 60% of itself, and typically moves a centre by 0.1 eV, or by 0.3 for an early metal's d and 0.7 for a metal's p."}, "notes": ["Our DFT code projects the states on free atoms' orbitals, made orthogonal by Löwdin's method, and our own script averages over energy, so counts and shares are approximate.", "A shell's centre is the mean energy of the middle 80% of its filled states, over all its element's atoms, and its marks are the means around their 10% and 90% points. Its count includes its share of the bonds, so a formally empty shell has one too.", "In our tests against measurement (in arXiv:1505.05245 and arXiv:2007.11150), r²SCAN put the d states of Zn and Cd 1.6 to 3.2 eV too high.", "Energies are from the Fermi level, and states are counted down to −12 eV, or −17 for Zn 3d and Al 3p. A shell may have gaps between its marks, so its centre is a mean and needn't be a level. Weight in a distant band can pull a mark far out, and the centre too.", "Densities of states are of both spins, and are converged to about 5%, except beside narrow peaks and in dips. Those at the Fermi level are averaged over about 0.1 eV, so beside a steep edge they take in its tail.", "The rest of the states lies in shells that aren't named, such as most elements' outer s, or in no orbital, as between the atoms. Most metals' empty p shells aren't projected on, so their neighbours' counts and shares take in part of that weight."], "structure": {"cell": {"a": 8.089, "b": 11.753, "c": 4.065}, "sites": [["Ni", "2a", 0, 0, 0], ["Ni", "4h", 0.2461, 0, 0.5], ["Zn", "4i", 0, 0.2508, 0], ["Al", "4j", 0, 0.1228, 0.5], ["Al", "4j", 0, 0.3834, 0.5], ["Al", "8p", 0.2443, 0.3811, 0]], "relaxed_in": "r²SCAN", "starting_structure": "a calculated one from the Alexandria database"}, "values": {"filled_shells": {"Ni 3d": {"electrons_per_atom": 8.9, "centre_eV": -2.56, "lower_mark_eV": -4.0, "upper_mark_eV": -1.4}, "Zn 3d": {"electrons_per_atom": 9.9, "centre_eV": -8.37, "lower_mark_eV": -8.6, "upper_mark_eV": -8.1}, "Al 3p": {"electrons_per_atom": 2.4, "centre_eV": -3.97, "lower_mark_eV": -8.3, "upper_mark_eV": -0.9}}, "states_at_the_fermi_level_per_eV_per_atom": 0.29, "mean_states_per_eV_per_atom_in_ranges_from_the_fermi_level": {"−1.5 to 0 eV": 0.36, "−0.3 to 0 eV": 0.33, "0 to 0.3 eV": 0.26, "0 to 1.5 eV": 0.25}, "shares_at_the_fermi_level_percent": {"Al 3p": 53, "Ni 3d": 27, "Zn 3d": 1, "the rest": 19}, "states_at_the_fermi_level_per_eV_per_atom_of_its_element": {"Ni 3d": 0.34, "Zn 3d": 0.01, "Al 3p": 0.25}}, "ground_state": {"method": "r²SCAN", "program": "our DFT code", "energy_above_hull_meV_per_atom": 60, "magnetic_order": "none"}, "notes_on_the_results": {"notes": ["Within 1.5 eV of the Fermi level the density of states, per eV and atom and averaged over about 0.1 eV, is highest (0.51) at the lower end of that range. Within 1.5 eV of the Fermi level it is lowest (0.22) at +0.50 eV."]}, "run_times": {"this_property": ["Our DFT code, r²SCAN single point with density of states (13 atoms, 324 k-points, 1,600-point k-mesh for the density of states): 26 s on 16 vCPUs (AMD EPYC)."]}}